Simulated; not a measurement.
{"formula": "Ba2YSe3", "space_group": "P-3m1", "property": "Bader charges", "method": {"name": "r²SCAN+rVV10, with Bader's analysis of the density", "program": "our DFT code", "known_error": "In our tests on over 100 crystals, our DFT code's and VASP's mean charges of an element differed by 0.01 e in the median, and by about 0.3 e at most, in perchlorates, where our DFT code's match a calculation with all the electrons."}, "notes": ["Sites are numbered by element in the order of the structure's list, and are given only where an element's atoms differ by 0.05 e or more.", "A Bader charge is not an oxidation state: in a salt it's usually smaller, and in an alloy it also counts how the atoms share the space.", "Our own script averages the atoms' charges, and gives any maximum of the density on a bond between two like atoms of a non-metal or metalloid to those atoms.", "Electrons between the atoms, as in an electride, count as an atom's unless the density has a maximum there."], "structure": {"cell": {"a": 4.374, "c": 11.176}, "sites": [["Ba", "2d", "1/3", "2/3", 0.3226], ["Y", "1a", 0, 0, 0], ["Se", "1b", 0, 0, 0.5], ["Se", "2d", "1/3", "2/3", 0.8634]], "relaxed_in": "r²SCAN+rVV10", "starting_structure": "a calculated one from the Open Quantum Materials Database"}, "values": {"mean_charges_e": {"Ba": 1.33, "Y": 1.82, "Se": -1.5}, "charges_of_unlike_sites_e": {"Se1": -1.44, "Se2": -1.52}, "mean_basin_volumes_Å3": {"Ba": 27.7, "Y": 17.1, "Se": 37.6}}, "ground_state": {"method": "r²SCAN+rVV10", "program": "our DFT code", "energy_above_hull_meV_per_atom": 29, "magnetic_order": "none"}, "run_times": {"this_property": ["Our DFT code, r²SCAN+rVV10 single point with Bader charges (6 atoms, 605 k-points): 22 s on 4 vCPUs (AMD EPYC)."]}}